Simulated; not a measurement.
{"material": "amorphous Ta₀.₈Nd₀.₂O₂.₃ on 4H-SiC", "family": "amorphous insulators on GaN and silicon carbide", "design": {"channel": "4H-SiC", "host": "Ta", "guest": "Nd", "share": 0.2, "nitrogen": 0}, "what": "one cell of amorphous Ta₀.₈Nd₀.₂O₂.₃", "formula": "Nd6Ta24O69", "method": "Quenched from the melt with the learned potential PET-MAD, which also gave the vibrations, and relaxed with its cell in r²SCAN (our DFT code). The gap with vibrations is from one snapshot, so its difference from the gap at rest is noisy. A gap is at Γ. It passes over one filled level for every 20 anions, and up to as many empty ones that are spread over fewer than ten atoms. The optical permittivity is from r²SCAN in VASP.", "check_against_measurements": {"summary": "Barriers for holes were compared with 18 photoemission values from three groups, mostly of simple oxides on GaN. A change of insulator within one group's values was 0.63 eV off, against 1.03 eV for predicting no change, but among the metal oxides alone it was hardly better than predicting no change. Barriers for electrons failed the same check (1.6 eV off, no better than no change), and oxynitrides, the interface's own dipole and the other properties are unchecked.", "properties": {"barrier for holes": {"bar": "missed, with an error in a change of 0.63 eV, where 0.5 was allowed and predicting no change gives 1.03", "least_change_taken_as_resolved": "0.65 eV"}}, "failed": {"barrier for electrons": "an error in a change of 1.63 eV, against a bar of 0.50 and 1.60 for predicting no change"}}, "known_limit": "Against 12 measured cases on GaN and SiC, ten of this method's conduction edges were within about 0.8 eV, as often high as low. MgO's was about 3 eV too low, and that of an oxide of Al and Ti 1.5 eV too high. So a change in the barrier for electrons between insulators was no better than predicting none. Where our DFT code holds a lanthanide's 4f shell in the core, it uses pslibrary's PAW files with an added f projector. That projector was set by agreement with VASP, so a repeat in VASP isn't wholly independent.", "caveats": ["The learned potential treated Nd as La. DFT has Nd with its 4f shell in the core, so the edges leave out any 4f levels.", "By our own rule, a cell is partly crystallised if its cations' strongest Bragg peak is over half a perfect crystal's. Glassy ones have 0.15 to 0.4 of it, and some lie between.", "The hybrid's gaps of these glasses can miss those of real films by about 2 eV either way. Silica's is 9.9 eV against a measured 8.9 (Afanas'ev and Stesmans, 2000), and MgO's barriers on GaN are 2.3 eV for holes and 0.1 for electrons, against a measured 1.2 and 2.8 (Supardan and colleagues, 2019)."], "quench_ps": 14.1, "partly_crystallised": false, "density_g_cm3": 7.702, "optical_permittivity_zz": 4.369, "gap_ev": {"r2scan": 4.056, "hse06": 5.109, "dielectric_dependent_pbe0": 5.681, "dielectric_dependent_pbe0_with_vibrations": 5.437}, "cations": {"Nd": {"anions_around": 8.167, "median_bond_angstrom": 2.493}, "Ta": {"anions_around": 5.792, "median_bond_angstrom": 1.977}}, "largest_force_left_ev_angstrom": 0.037, "structure_from_learned_potential": {"lattice_angstrom": [[11.21, 0.0, 0.0], [0.0, 11.21, 0.0], [0.0, 0.0, 11.21]], "sites_fractional": [["O", 0.791, 0.3338, 0.588], ["Ta", 0.9695, 0.0374, 0.8692], ["Ta", 0.1004, 0.9503, 0.3662], ["O", 0.7627, 0.1353, 0.4466], ["O", 0.5649, 0.3572, 0.0854], ["O", 0.3551, 0.4086, 0.6021], ["O", 0.7331, 0.5502, 0.1153], ["Nd", 0.3747, 0.0894, 0.4351], ["O", 0.5167, 0.592, 0.7253], ["O", 0.9246, 0.4576, 0.7171], ["Ta", 0.1196, 0.2209, 0.6628], ["O", 0.4686, 0.9691, 0.1159], ["O", 0.9348, 0.7396, 0.8053], ["O", 0.3115, 0.5714, 0.3567], ["O", 0.7059, 0.7729, 0.201], ["Ta", 0.0858, 0.2445, 0.2742], ["O", 0.3371, 0.1645, 0.9821], ["O", 0.1147, 0.384, 0.5634], ["Ta", 0.8817, 0.0203, 0.5521], ["O", 0.2557, 0.1674, 0.5965], ["O", 0.6133, 0.3088, 0.3514], ["Ta", 0.5708, 0.8953, 0.2242], ["O", 0.0027, 0.9121, 0.9643], ["O", 0.7627, 0.5531, 0.8616], ["Ta", 0.6788, 0.9635, 0.7903], ["O", 0.3282, 0.9309, 0.593], ["O", 0.8028, 0.0567, 0.8803], ["O", 0.6189, 0.3883, 0.8261], ["Ta", 0.4744, 0.3331, 0.2389], ["O", 0.3787, 0.3429, 0.3867], ["Ta", 0.9781, 0.7863, 0.656], ["O", 0.9968, 0.1929, 0.9457], ["O", 0.5096, 0.9382, 0.3652], ["O", 0.5901, 0.3925, 0.609], ["O", 0.1512, 0.7945, 0.6998], ["O", 0.0563, 0.9351, 0.5304], ["O", 0.1382, 0.3489, 0.7807], ["Ta", 0.7486, 0.4605, 0.7164], ["O", 0.0172, 0.8506, 0.2557], ["O", 0.3471, 0.4277, 0.1575], ["O", 0.5661, 0.6051, 0.9725], ["Ta", 0.3721, 0.6045, 0.1945], ["Nd", 0.9236, 0.4514, 0.4546], ["O", 0.9265, 0.013, 0.3752], ["O", 0.2452, 0.9794, 0.2615], ["Ta", 0.6501, 0.2613, 0.5065], ["Ta", 0.2642, 0.4515, 0.4644], ["O", 0.3624, 0.7674, 0.8324], ["Ta", 0.432, 0.6245, 0.8773], ["O", 0.42, 0.7121, 0.5526], ["O", 0.1951, 0.1902, 0.152], ["Ta", 0.0898, 0.5089, 0.6994], ["O", 0.9768, 0.1621, 0.5956], ["O", 0.3319, 0.62, 0.0229], ["Ta", 0.6612, 0.624, 0.2767], ["O", 0.963, 0.1255, 0.1764], ["O", 0.0111, 0.6638, 0.0752], ["O", 0.0297, 0.3586, 0.128], ["O", 0.525, 0.5188, 0.2578], ["O", 0.031, 0.5851, 0.3368], ["Ta", 0.3128, 0.0539, 0.1105], ["Ta", 0.8185, 0.1215, 0.2804], ["O", 0.6199, 0.6966, 0.4283], ["Ta", 0.9074, 0.266, 0.0657], ["O", 0.745, 0.0439, 0.6481], ["Nd", 0.1619, 0.7615, 0.9323], ["O", 0.1347, 0.1241, 0.384], ["Ta", 0.2667, 0.779, 0.5691], ["Nd", 0.3408, 0.0356, 0.7952], ["O", 0.9968, 0.6297, 0.5946], ["Nd", 0.8168, 0.7181, 0.9881], ["Ta", 0.6666, 0.4542, 0.9936], ["Ta", 0.5836, 0.6957, 0.5952], ["O", 0.7689, 0.2343, 0.164], ["O", 0.6925, 0.8419, 0.9011], ["O", 0.9487, 0.962, 0.7185], ["O", 0.8084, 0.3586, 0.969], ["Ta", 0.4603, 0.3791, 0.729], ["O", 0.706, 0.0079, 0.2285], ["O", 0.1426, 0.5741, 0.838], ["Ta", 0.0695, 0.6942, 0.226], ["O", 0.4105, 0.2346, 0.7698], ["O", 0.4822, 0.733, 0.2102], ["O", 0.2298, 0.7079, 0.1913], ["O", 0.6199, 0.8348, 0.6701], ["Nd", 0.2287, 0.3365, 0.9836], ["O", 0.9277, 0.2707, 0.3429], ["O", 0.7282, 0.5901, 0.6162], ["O", 0.2157, 0.5867, 0.5843], ["O", 0.4251, 0.1755, 0.2246], ["O", 0.54, 0.0316, 0.8273], ["O", 0.8513, 0.847, 0.5556], ["O", 0.2522, 0.9492, 0.9969], ["O", 0.3723, 0.4619, 0.8555], ["O", 0.1956, 0.805, 0.4201], ["O", 0.1532, 0.3771, 0.3468], ["O", 0.5307, 0.1606, 0.5497], ["O", 0.124, 0.1014, 0.7872], ["O", 0.7792, 0.5399, 0.3458]]}, "structure_after_r2scan": {"lattice_angstrom": [[11.591, -0.21, -0.272], [-0.21, 10.744, 0.39], [-0.272, 0.39, 10.952]], "sites_fractional": [["O", 0.7602, 0.3396, 0.6139], ["Ta", 0.0031, 0.0389, 0.8622], ["Ta", 0.0919, 0.9515, 0.3776], ["O", 0.7721, 0.15, 0.429], ["O", 0.5566, 0.3358, 0.0812], ["O", 0.3488, 0.4414, 0.6018], ["O", 0.7319, 0.532, 0.1296], ["Nd", 0.3661, 0.0617, 0.4409], ["O", 0.5086, 0.5997, 0.7245], ["O", 0.9344, 0.4595, 0.7109], ["Ta", 0.1282, 0.2225, 0.6434], ["O", 0.4628, 0.9707, 0.089], ["O", 0.9307, 0.7298, 0.8162], ["O", 0.3244, 0.5508, 0.3653], ["O", 0.6979, 0.7688, 0.2034], ["Ta", 0.0723, 0.2569, 0.2385], ["O", 0.327, 0.1701, 0.9779], ["O", 0.116, 0.4076, 0.5469], ["Ta", 0.875, 0.0316, 0.5368], ["O", 0.2448, 0.213, 0.5382], ["O", 0.6084, 0.2744, 0.3482], ["Ta", 0.5632, 0.8978, 0.2089], ["O", 0.0193, 0.9084, 0.972], ["O", 0.7539, 0.5645, 0.8862], ["Ta", 0.7116, 0.987, 0.7931], ["O", 0.331, 0.9734, 0.6507], ["O", 0.8469, 0.1041, 0.8944], ["O", 0.6159, 0.3891, 0.816], ["Ta", 0.4806, 0.3132, 0.2328], ["O", 0.3848, 0.3044, 0.3867], ["Ta", 0.973, 0.7934, 0.666], ["O", 0.0435, 0.1986, 0.9274], ["O", 0.5027, 0.9356, 0.3466], ["O", 0.5498, 0.3497, 0.5782], ["O", 0.1334, 0.8211, 0.73], ["O", 0.0352, 0.9527, 0.5436], ["O", 0.1552, 0.3435, 0.7614], ["Ta", 0.7726, 0.4593, 0.7407], ["O", 0.0183, 0.8255, 0.2845], ["O", 0.3504, 0.4168, 0.1531], ["O", 0.5573, 0.5766, 0.9796], ["Ta", 0.3712, 0.5915, 0.1981], ["Nd", 0.9132, 0.4139, 0.4724], ["O", 0.9118, 0.0161, 0.3617], ["O", 0.2291, 0.9711, 0.2621], ["Ta", 0.6428, 0.2234, 0.5227], ["Ta", 0.2767, 0.4023, 0.4529], ["O", 0.3565, 0.7684, 0.8129], ["Ta", 0.4279, 0.6099, 0.8812], ["O", 0.4318, 0.7693, 0.5699], ["O", 0.183, 0.1837, 0.1386], ["Ta", 0.1049, 0.5192, 0.698], ["O", 0.9759, 0.1898, 0.5788], ["O", 0.3293, 0.6271, 0.0185], ["Ta", 0.655, 0.6166, 0.2961], ["O", 0.939, 0.1203, 0.149], ["O", 0.0066, 0.6596, 0.0813], ["O", 0.0179, 0.3518, 0.0832], ["O", 0.5244, 0.5022, 0.2646], ["O", 0.0135, 0.5528, 0.3413], ["Ta", 0.2994, 0.0527, 0.1156], ["Ta", 0.8099, 0.1396, 0.2561], ["O", 0.608, 0.6927, 0.4383], ["Ta", 0.9026, 0.2402, 0.0053], ["O", 0.7469, 0.0914, 0.6361], ["Nd", 0.1561, 0.749, 0.9409], ["O", 0.1137, 0.1255, 0.3626], ["Ta", 0.2872, 0.8045, 0.6345], ["Nd", 0.3901, 0.0264, 0.8456], ["O", 0.0079, 0.6477, 0.594], ["Nd", 0.8222, 0.7133, 0.0072], ["Ta", 0.6791, 0.4345, 0.005], ["Ta", 0.5874, 0.7138, 0.6088], ["O", 0.7724, 0.2645, 0.1181], ["O", 0.7356, 0.8806, 0.9291], ["O", 0.9149, 0.9723, 0.7284], ["O", 0.8102, 0.3565, 0.9112], ["Ta", 0.4664, 0.3766, 0.7177], ["O", 0.6929, 0.0245, 0.2117], ["O", 0.1328, 0.5468, 0.8623], ["Ta", 0.0684, 0.6731, 0.2376], ["O", 0.4036, 0.2249, 0.7499], ["O", 0.4793, 0.7273, 0.2052], ["O", 0.2234, 0.6805, 0.1981], ["O", 0.6405, 0.8508, 0.6946], ["Nd", 0.2144, 0.3441, 0.9729], ["O", 0.926, 0.281, 0.3137], ["O", 0.7179, 0.5968, 0.6442], ["O", 0.2262, 0.6273, 0.6435], ["O", 0.4138, 0.1511, 0.2242], ["O", 0.587, 0.0619, 0.8347], ["O", 0.8369, 0.8572, 0.5579], ["O", 0.2546, 0.9349, 0.001], ["O", 0.3724, 0.4488, 0.8557], ["O", 0.2142, 0.8643, 0.4748], ["O", 0.1609, 0.3751, 0.3123], ["O", 0.5325, 0.103, 0.5462], ["O", 0.1367, 0.084, 0.7609], ["O", 0.7692, 0.5324, 0.3762]]}, "run_times": ["r²SCAN and HSE06 on the channel's crystal in our DFT code (8 atoms): 8 s on 16 vCPUs (Intel Xeon).", "melt, quench and vibrations of the glass with PET-MAD, 6 runs (99 atoms): 1,035 to 1,217 s each on 4 vCPUs (Intel Xeon).", "r²SCAN relaxation of the glass in our DFT code, 6 runs (99 atoms): 221 to 870 s each on 16 vCPUs (AMD EPYC, Intel Xeon).", "levels of the glass in our DFT code, once with HSE06 and twice with dielectric-dependent PBE0, 6 runs (99 atoms): 238 to 509 s each on 16 vCPUs (AMD EPYC, Intel Xeon).", "melt and quench of the insulator on the channel with PET-MAD, 10 runs (279 atoms): 1,312 to 2,189 s each on 16 vCPUs (AMD EPYC).", "r²SCAN relaxation of the stack in our DFT code, 10 runs (375 atoms): 216 to 638 s each on 16 vCPUs (AMD EPYC, Intel Xeon)."]}